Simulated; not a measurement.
{"formula": "Ba2Pd6SiSb", "space_group": "R-3m", "property": "optical response and colour of a metal", "method": {"name": "r²SCAN", "program": "dft", "known_error": "In our tests on 21 metals, its reflectance near 633 nm missed the measured one by 4 percentage points in the median, but by 19 to 28 in copper, TiN and AuAl₂, and in an earlier test by 38 in VN."}, "notes": ["The spectrum is that of independent particles, without local fields or spin–orbit coupling. The free electrons' damping isn't calculated, but taken as 0.1 eV. The transitions between bands are smeared by 0.1 eV, and their lifetimes, which would smooth peaks and dips, are left out.", "A reflectance is a flat surface's at normal incidence, and the colour is that of its mirror reflection in daylight. They and ε are means over polarisations. The film is free-standing and has that mean ε, and the sunlight is AM1.5G. The sphere is far smaller than the wavelength, and a value for a range is a mean over photon energy. The dip is the lowest clear local minimum from 390 to 750 nm, and its place is only rough.", "The lowest plasmon is taken as the first energy at which ε₁ rises through zero with an ε₂ under 2, or under 5 if that zero is sharp. The strongest peak of energy loss can lie far higher. Over 8 eV ε₁ often grazes zero, so the plasmon can be many eV wide, and another zero could have counted. Its energy hasn't been tested against measurement."], "values": {"unscreened_plasma_energy_of_free_electrons_eV": 2.95, "least_unscreened_plasma_energy_over_polarisations_eV": 2.46, "polarisation_of_plasmon_and_onset": "across c", "lowest_plasmon_eV": 9.74, "interband_onset_eV": null, "reflectance_percent": {"450 nm": 45, "550 nm": 47, "633 nm": 44, "650 nm": 44}, "permittivity_at_633_nm": {"ε1": 4.1, "ε2": 14}, "dip_in_reflectance": {"wavelength_nm": 670, "reflectance_percent": 44}, "interband_ε2": {"0.5 eV": 20, "0.75 eV": 29, "1 eV": 28, "1.25 eV": 12, "1.5 eV": 17, "2 eV": 14, "3 eV": 9.7, "5 eV": 4.9}, "colour_CIELAB": {"L*": 74, "a*": -3, "b*": 1, "C*": 3}, "sunlight_absorbed_by_an_opaque_piece_percent": 51, "daylight_through_a_10_nm_film_percent": 31, "width_of_hyperbolic_range_eV": 0.0, "absorption_of_a_small_sphere_in_water_um2_per_um3": {"400 to 700 nm": 20, "700 to 1350 nm": 7.5}, "mean_interband_ε2_from_800_to_2500_nm": 21}, "structure": {"cell": {"a": 6.904, "c": 16.595}, "sites": [["Ba", "6c", 0, 0, 0.2795], ["Pd", "18h", 0.1317, 0.8683, 0.1092], ["Si", "3a", 0, 0, 0], ["Sb", "3b", 0, 0, 0.5]], "relaxed_in": "r²SCAN", "starting_structure": "a calculated one from the Alexandria database"}, "ground_state": {"method": "r²SCAN", "program": "dft", "energy_above_hull_meV_per_atom": 55, "magnetic_order": "none"}, "notes_on_the_results": {"notes": ["The free electrons' plasma energy is 2.95 eV (3.2 across c and 2.5 along c). The plasmon is given for light polarised across c, where the crystal conducts best. That polarisation's ε₁ first rises through zero at 0.56 eV, but with an ε₂ of 26 that is too damped to count as a plasmon. The lowest zero that is sharp, or has little loss, is the plasmon at 9.74 eV.", "Up to 8 eV, the mean ε₂ of the transitions between bands has local peaks of 31 at 0.8 eV and 17 at 1.5 eV. For light polarised across c, the ε₂ of the transitions between bands is already over 1 at 0.3 eV, the lowest energy that is looked at, so no onset is given. A clear window, in which it stays under 1 just above the plasmon, is looked for only where the plasmon lies under 5 eV.", "The absorption of a small sphere of it in water has no strong, clear peak between 0.5 and 5 eV, but rises to 64 μm² per μm³ by 5 eV. The sphere's plasmon needs ε₁ near −3.5 and a small ε₂.", "From 2.32 eV to 2.74 eV, ε₁ is negative for one polarisation and positive for another, and that is the widest of several such stretches. But to count as hyperbolic it has to be larger in size than ε₂ in both, and no such range is 0.05 eV wide. Within that stretch it comes nearest at 2.41 eV, where ε is −1.1 + 13i across c and 1.4 + 16i along c."]}, "run_times": {"this_property": ["r²SCAN single point with independent-particle optics (10 atoms, 7×7×7 k-mesh, 180 bands, k·p interpolation between the k-points): 3.5 min on 4 vCPUs (Intel Xeon)."]}}